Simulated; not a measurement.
{"formula": "MoCrP", "space_group": "Pnma", "property": "relaxed structure and formation energy", "method": {"name": "r²SCAN", "program": "dft", "known_error": "On magnetic metals in our tests, it missed measured formation enthalpies by 0.08 eV per atom and volumes by 2% on average. Its competing phases and elements may have used any of our builds. Put on one zero, their energies agreed within 0.13 meV per atom in nine of ten, but about one magnetic run in fifty ended in another state."}, "notes": ["A learned potential took the relaxation's first steps, and DFT finished it. No distortion of lower symmetry was looked for, except any that an order of spins or orbitals brings, so the crystal may be unstable against one.", "The hull is built from a list of measured and predicted phases of these elements, in the same method. Most of those were relaxed by a learned potential and then loosely by DFT, which in a few left the potential's cell as it was.", "In our tests the cohesive energies of 22 transition metals missed by 0.4 eV per atom on average, and a compound carries its elements' errors in proportion.", "The states at the Fermi level are averaged over about 0.1 eV.", "The formation energy is relative to bcc Mo, antiferromagnetic bcc Cr and black P (measured enthalpies usually start from red P or else from white P, which lies higher).", "Our list of phases has no other structure of this formula, so none was compared.", "r²SCAN puts the magnetic metals Cr, Fe and Co too low in energy beside many of their compounds, so one that has been made can seem unstable, most of all where that element is among its competing phases. In our tests, the formation energies of CoSb, Co₂P, Zr₂Co, HfCo₂, FeGe, FeSi and Cr₃Si lay about 0.1 to 0.2 eV per atom above measured ones, but those of Pt's alloys with Cr or Fe (CrPt₃, FePt, FePt₃ and Fe₃Pt) lay about as far below.", "r²SCAN can give a metal moments that are too large, or that the real one lacks, and can choose the wrong order."], "structure": {"cell": {"a": 6.208, "b": 3.452, "c": 7.257}, "sites": [["Mo", "4c", 0.0325, 0.25, 0.1665], ["Cr", "4c", 0.137, 0.25, 0.5562], ["P", "4c", 0.2589, 0.25, 0.865]], "relaxed_in": "r²SCAN", "before_relaxation": {"source": "a calculated one from the Alexandria database", "space_group": "Pnma", "cell": {"a": 5.815, "b": 3.792, "c": 7.007}, "sites": [["Mo", "4c", 0.0272, 0.25, 0.1754], ["Cr", "4c", 0.1286, 0.25, 0.5472], ["P", "4c", 0.2492, 0.25, 0.866]]}}, "values": {"formation_energy_eV_per_atom": -0.421, "energy_above_hull_meV_per_atom": 52, "cohesive_energy_eV_per_atom": 4.59, "band_gap_eV": 0.0, "states_at_fermi_level_per_eV_per_atom": 0.68, "unenhanced_sommerfeld_coefficient_mJ_per_K2_per_mol_of_atoms": 1.61, "density_g_per_cm3": 7.64, "volume_Å3_per_atom": 12.96, "magnetic_order": "antiferromagnetic", "kind_of_order_is_decided_in_this_method": true, "net_moment_μB_per_formula_unit": 0.0, "dimensions_of_bonding": 3, "is_polar": false, "nearest_neighbours_Å": {"Cr–P": 2.31, "Mo–P": 2.51}, "neighbours": {"Mo": "5 P (2 at 2.51, 2 at 2.59 and 1 at 2.60 Å), 6 Cr at 2.80 to 2.94 Å and 4 Mo (2 at 3.00 and 2 at 3.33 Å)", "Cr": "4 P (2 at 2.31, 1 at 2.37 and 1 at 2.42 Å), 2 Cr at 2.56 Å and 6 Mo at 2.80 to 2.94 Å [CrP₄ tetrahedron, angles 95 to 119°]", "P": "4 Cr (2 at 2.31, 1 at 2.37 and 1 at 2.42 Å) and 5 Mo (2 at 2.51, 2 at 2.59 and 1 at 2.60 Å)"}, "lowest_mixture_of_other_formulas": [{"formula": "MoP", "space_group": "P-6m2", "share_of_atoms": 0.667, "formation_energy_eV_per_atom": -0.709, "structure_is_from": "the Materials Project"}, {"formula": "Cr", "share_of_atoms": 0.333}], "energy_above_that_mixture_meV_per_atom": 52}, "notes_on_the_results": {"notes": ["Through its 5 P, Mo shares edges with 6 Mo and 6 Cr, and corners with 8 Mo (Mo–P–Mo 137 to 140°) and 8 Cr. Through its 4 P, Cr shares edges with 6 Mo and 2 Cr, and corners with 8 Mo and 8 Cr (Cr–P–Cr 97 to 131°).", "Against the structure on which the magnetic orders were first compared, the lowest one's relaxation shifts atoms by up to 0.06 Å."]}, "run_times": {"relaxation_and_ground_state": ["The learned potential PET-OMat, first guess at the structure, which DFT may not use (12 atoms): 9 s on 4 vCPUs (AMD EPYC).", "r²SCAN single point, 2 runs (12 atoms): 16 s (60 k-points, spin-polarised) and 16 s (288 k-points, light settings) on 4 vCPUs (Intel Xeon).", "r²SCAN single point, 28 runs (spin-polarised): from 5 s (12 atoms, 288 k-points, light settings) to 73 s (24 atoms, 160 k-points, light settings) on 16 vCPUs, summing to 9.1 min.", "r²SCAN relaxation, 4 runs (spin-polarised): from 39 s (12 atoms, 270 k-points, 4 steps) to 79 s (24 atoms, 128 k-points, 10 steps) on 16 vCPUs (Intel Xeon), summing to 3.8 min.", "r²SCAN single point, 2 runs (12 atoms, spin-polarised, light settings): 40 s (256 k-points) and 42 s (270 k-points) on 16 vCPUs (Intel Xeon).", "r²SCAN single point with band energies (12 atoms, 588 k-points, bands at 256 k-points, spin-polarised): 70 s on 16 vCPUs (Intel Xeon).", "Together these used 4.2 vCPU-hours."]}}